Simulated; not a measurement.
{"formula": "Y2SbAs", "space_group": "P6_3/mmc", "property": "band gap", "method": {"name": "HSE06, without phonons or spin–orbit coupling, but for the values that name the coupling", "program": "dft", "known_error": "In our tests HSE06 closed several narrow gaps, of up to 0.3 eV, and an optical one of 0.75 eV. A zero can also be false where the real crystal has a lower symmetry."}, "structure": {"cell": {"a": 4.214, "c": 14.158}, "sites": [["Y", "4f", "1/3", "2/3", 0.6143], ["Sb", "2c", "1/3", "2/3", 0.25], ["As", "2a", 0, 0, 0]], "relaxed_in": "r²SCAN+rVV10", "starting_structure": "a calculated one from the Alexandria database"}, "values": {"band_gap_eV": 0.0, "band_gap_with_spin_orbit_eV": 0.0}, "ground_state": {"method": "r²SCAN+rVV10", "program": "dft", "energy_above_hull_meV_per_atom": 48, "band_gap_eV": 0.0, "band_gap_with_spin_orbit_eV": 0.0, "magnetic_order": "none"}, "notes_on_the_results": {"notes": ["When HSE06 is made self-consistent with spin–orbit coupling, there is still no gap."]}, "run_times": {"this_property": ["HSE06 single point with band energies (8 atoms, 98 k-points, bands at 2 k-points): 28 s on 16 vCPUs (Intel Xeon).", "r²SCAN+SOC single point with band energies (8 atoms, 192 k-points, with a search for the band edges over many further k-points): 7 s on 16 vCPUs (Intel Xeon).", "HSE06+SOC single point with band energies (8 atoms, 98 k-points, bands at 2 k-points): 3.5 min on 32 vCPUs (Intel Xeon).", "r²SCAN single point, 2 runs (8 atoms): 9 s (72 k-points) and 22 s (576 k-points) on 4 vCPUs (Intel Xeon).", "r²SCAN single point with band energies (8 atoms, 300 k-points, bands at 108 k-points): 10 s on 16 vCPUs (Intel Xeon).", "Together these used 2.1 vCPU-hours."]}}